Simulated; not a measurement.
{"formula": "K3AuI2", "space_group": "Immm", "property": "Mössbauer parameters", "of": {"nucleus": "197Au"}, "method": {"name": "r²SCAN+rVV10", "program": "dft", "known_error": "Those of linear gold(I) were 11 to 38% too small, and those of square-planar gold(III) up to 1.9 mm/s off, most of all where the measured one is near zero."}, "notes": ["Spin–orbit coupling is left out, which can move the gradients at and beside Au and I. In our tests it moved some heavy elements' by next to nothing, and Bi's in Bi₂Se₃ by over half.", "The line was fitted to shifts from −1.47 to +2.45 mm/s, so one outside that range may be further off.", "The remaining notes are on the crystal's structure and ground state.", "In our tests on compounds of Rh, Ir, Pd, Pt or Au with oxygen or a halogen, the gap in r²SCAN+rVV10 was typically 30 to 50% narrower than HSE06's, which may itself be too wide."], "structure": {"cell": {"a": 4.854, "b": 6.89, "c": 14.577}, "sites": [["K", "2a", 0, 0, 0], ["K", "4i", 0, 0, 0.3421], ["Au", "2d", 0.5, 0, 0.5], ["I", "4j", 0.5, 0, 0.169]], "relaxed_in": "r²SCAN+rVV10", "starting_structure": "a calculated one from the Alexandria database"}, "values": {"sites": {"Au": {"isomer_shift_mm_per_s": null, "quadrupole_splitting_mm_per_s": 0.14, "Vzz_1e21_V_per_m2": 1.31, "asymmetry": 0.05, "Vzz_axis": "along a"}}}, "ground_state": {"method": "r²SCAN+rVV10", "program": "dft", "energy_above_hull_meV_per_atom": 53, "magnetic_order": "none"}, "notes_on_the_results": {"notes": ["The parameters are for atoms at rest. Velocities are for the γ ray of 77.3 keV. The splitting has the sign of eQVzz, for the ground level's tabulated quadrupole moment Q of +547 mb (Stone, IAEA, INDC(NDS)-0833, 2021).", "At Au the isomer shift comes out as +8.37 mm/s.", "By Löwdin's projections in the DFT code, Au's d orbitals hold 9.97 electrons, and dxy + dx²−y² − (dxz + dyz)/2 − dz² is 0.00, with z along the axis of Vzz. These counts move charge from anions to cations, so they compare only between sites with like neighbours, and to about 0.03 electron. A positive imbalance makes Vzz more positive, but uneven p orbitals, which aren't counted, often outweigh it.", "The isomer shift is against a source in Pt, from the density at the nucleus by a straight line that is fitted to the measured shifts of 12 sites. It misses those by nearly a fifth of their range, so the shift isn't given as a value."]}, "run_times": {"this_property": ["r²SCAN+rVV10 single point with electric field gradients (6 atoms, 160 k-points): 18 s on 4 vCPUs (Intel Xeon).", "r²SCAN+rVV10 single point (6 atoms, 160 k-points): 29 s on 4 vCPUs (Intel Xeon).", "Together these used 3.1 vCPU-minutes."]}}